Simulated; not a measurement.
{"series": "Exchange of hydroxide, oxide or water for Cl⁻, and a proton, to give Sn(IV) with n × chloride, at a net charge of 0", "what_changes": "the number of ligands, n", "about": "These values are gathered from the members' own records, and the series may have further members that aren't given here. A pair of members is compared in the methods that have both. The methods disagree on it if two put it in opposite orders, each by more than any stated margin, and it's otherwise too close to tell if one is within that margin. Signs are counted likewise. A percentage is null where the mean size is within the margin. Agreement between methods doesn't show that they're right.", "quantities": [{"quantity": "log₁₀ K of exchange, with 12 outer waters", "methods_and_checks": ["Single points in def2-TZVPD and SMD water, with any CCSD(T) in a local approximation (DLPNO) and near its basis limit, on B3LYP-D4's structures and vibrations of the lowest forms that a learned potential proposed, at 25 °C. Any CCSD(T) has ωB97M-V's outer waters. All methods share their arrangements, which scatter by about 6 kJ/mol a solute, so small differences between members may be chance. We found too few measured constants of this sort to check it. As a rough guide, this is the check of our binding constants. Against 553 binding constants that were measured, or follow from measured constants, ωB97M-V's values with 12 outer waters were 2.5 powers of ten off on average (50% of their mean size), with a mean error of +1.8."], "members": [{"member": "n = 1", "note": "[Sn(OH)₄(H₂O)₂] + Cl⁻ + H⁺ ⇌ [SnCl(OH)₃(H₂O)₂] + H₂O.", "ωB97M-V": 3.7, "PBE0-D3(BJ)": 3.5, "r²SCAN-D4": 2.4, "CCSD(T)": 5.0}, {"member": "n = 2", "note": "[SnCl(OH)₃(H₂O)₂] + Cl⁻ + H⁺ ⇌ [SnCl₂(OH)₂(H₂O)₂] + H₂O.", "ωB97M-V": 0.6, "PBE0-D3(BJ)": -0.9, "r²SCAN-D4": -2.2, "CCSD(T)": 1.8}, {"member": "n = 3", "note": "[SnCl₂(OH)₂(H₂O)₂] + Cl⁻ + H⁺ ⇌ [SnCl₃(OH)(H₂O)₂] + H₂O.", "ωB97M-V": 3.4, "PBE0-D3(BJ)": 3.7, "r²SCAN-D4": 2.1, "CCSD(T)": 4.7}, {"member": "n = 4", "note": "[SnCl₃(OH)(H₂O)₂] + Cl⁻ + H⁺ ⇌ [SnCl₄(H₂O)₂] + H₂O.", "ωB97M-V": 0.6, "PBE0-D3(BJ)": 0.1, "r²SCAN-D4": -1.2, "CCSD(T)": 1.9}], "agreement": {"margin": 0.5, "all methods": {"on_each_member's_sign": {"agree": 2, "disagree": 2}, "on_each_pair's_order": {"agree": 4, "disagree": 0, "too_close_to_tell": 2}}, "PBE0-D3(BJ) against ωB97M-V": {"on_each_member's_sign": {"agree": 2, "disagree": 1, "too_close_to_tell": 1}, "on_each_pair's_order": {"agree": 4, "disagree": 0, "too_close_to_tell": 2}, "mean_difference": -0.475, "mean_absolute_difference_as_percent_of_the_mean_size": 30.1, "mean_absolute_difference_in_changes_between_members_as_percent_of_their_mean_size": 47.1}, "r²SCAN-D4 against ωB97M-V": {"on_each_member's_sign": {"agree": 2, "disagree": 2}, "on_each_pair's_order": {"agree": 4, "disagree": 0, "too_close_to_tell": 2}, "mean_difference": -1.8, "mean_absolute_difference_as_percent_of_the_mean_size": 86.7, "mean_absolute_difference_in_changes_between_members_as_percent_of_their_mean_size": 41.3}, "CCSD(T) against ωB97M-V": {"on_each_member's_sign": {"agree": 4, "disagree": 0}, "on_each_pair's_order": {"agree": 4, "disagree": 0, "too_close_to_tell": 2}, "mean_difference": 1.27, "mean_absolute_difference_as_percent_of_the_mean_size": 61.4, "mean_absolute_difference_in_changes_between_members_as_percent_of_their_mean_size": 2.5}}}, {"quantity": "log₁₀ K of exchange, with no outer waters", "methods_and_checks": ["Single points in def2-TZVPD and SMD water, with any CCSD(T) in a local approximation (DLPNO) and near its basis limit, on B3LYP-D4's structures and vibrations of the lowest forms that a learned potential proposed, at 25 °C. Each species' form was chosen by ωB97M-V, allowing for outer waters, and so needn't be its lowest without them, or in another method. We found too few measured constants of this sort to check it. As a rough guide, this is the check of our binding constants. Against 553 binding constants that were measured, or follow from measured constants, ωB97M-V's values with no outer waters were 9.3 powers of ten off on average (185% of their mean size), with a mean error of +9.3."], "members": [{"member": "n = 1", "note": "[Sn(OH)₄(H₂O)₂] + Cl⁻ + H⁺ ⇌ [SnCl(OH)₃(H₂O)₂] + H₂O.", "ωB97M-V": 9.6, "PBE0-D3(BJ)": 13.2, "r²SCAN-D4": 11.8, "LC-ωPBE-D3(BJ)": 12.9, "CCSD(T)": 12.5}, {"member": "n = 2", "note": "[SnCl(OH)₃(H₂O)₂] + Cl⁻ + H⁺ ⇌ [SnCl₂(OH)₂(H₂O)₂] + H₂O.", "ωB97M-V": 7.1, "PBE0-D3(BJ)": 10.6, "r²SCAN-D4": 9.0, "LC-ωPBE-D3(BJ)": 10.4, "CCSD(T)": 10.1}, {"member": "n = 3", "note": "[SnCl₂(OH)₂(H₂O)₂] + Cl⁻ + H⁺ ⇌ [SnCl₃(OH)(H₂O)₂] + H₂O.", "ωB97M-V": 8.0, "PBE0-D3(BJ)": 11.5, "r²SCAN-D4": 9.9, "LC-ωPBE-D3(BJ)": 11.2, "CCSD(T)": 11.0}, {"member": "n = 4", "note": "[SnCl₃(OH)(H₂O)₂] + Cl⁻ + H⁺ ⇌ [SnCl₄(H₂O)₂] + H₂O.", "ωB97M-V": 4.9, "PBE0-D3(BJ)": 8.5, "r²SCAN-D4": 6.7, "LC-ωPBE-D3(BJ)": 8.2, "CCSD(T)": 7.9}], "agreement": {"margin": 0.5, "all methods": {"on_each_member's_sign": {"agree": 4, "disagree": 0}, "on_each_pair's_order": {"agree": 6, "disagree": 0}}, "PBE0-D3(BJ) against ωB97M-V": {"on_each_member's_sign": {"agree": 4, "disagree": 0}, "on_each_pair's_order": {"agree": 6, "disagree": 0}, "mean_difference": 3.55, "mean_absolute_difference_as_percent_of_the_mean_size": 48.0, "mean_absolute_difference_in_changes_between_members_as_percent_of_their_mean_size": 2.7}, "r²SCAN-D4 against ωB97M-V": {"on_each_member's_sign": {"agree": 4, "disagree": 0}, "on_each_pair's_order": {"agree": 6, "disagree": 0}, "mean_difference": 1.95, "mean_absolute_difference_as_percent_of_the_mean_size": 26.4, "mean_absolute_difference_in_changes_between_members_as_percent_of_their_mean_size": 8.0}, "LC-ωPBE-D3(BJ) against ωB97M-V": {"on_each_member's_sign": {"agree": 4, "disagree": 0}, "on_each_pair's_order": {"agree": 6, "disagree": 0}, "mean_difference": 3.27, "mean_absolute_difference_as_percent_of_the_mean_size": 44.3, "mean_absolute_difference_in_changes_between_members_as_percent_of_their_mean_size": 2.0}, "CCSD(T) against ωB97M-V": {"on_each_member's_sign": {"agree": 4, "disagree": 0}, "on_each_pair's_order": {"agree": 6, "disagree": 0}, "mean_difference": 2.98, "mean_absolute_difference_as_percent_of_the_mean_size": 40.2, "mean_absolute_difference_in_changes_between_members_as_percent_of_their_mean_size": 2.0}}}, {"quantity": "the product's shortest bond from the centre to that ligand, in Å", "methods_and_checks": ["B3LYP-D4 in C-PCM water, with no outer waters. Each species' form was chosen by ωB97M-V, allowing for outer waters, and so needn't be its lowest without them, or in another method."], "members": [{"member": "n = 1", "note": "In [SnCl(OH)₃(H₂O)₂].", "B3LYP-D4": 2.44}, {"member": "n = 2", "note": "In [SnCl₂(OH)₂(H₂O)₂].", "B3LYP-D4": 2.416}, {"member": "n = 3", "note": "In [SnCl₃(OH)(H₂O)₂].", "B3LYP-D4": 2.41}, {"member": "n = 4", "note": "In [SnCl₄(H₂O)₂].", "B3LYP-D4": 2.405}]}]}